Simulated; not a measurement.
{"formula": "MgPdZn4", "space_group": "F-43m", "property": "orbital make-up of the electronic states", "method": {"name": "r²SCAN, with Löwdin's projections of the states", "program": "our DFT code", "known_error": "In our tests on 61 crystals, our DFT code and VASP agreed within 0.05 eV on a centre and 1 point on a share nine times in ten, but another choice of orbitals often changes a share by 10 to 60% of itself, and typically moves a centre by 0.1 eV, or by 0.3 for an early metal's d and 0.7 for a metal's p."}, "notes": ["Our DFT code projects the states on free atoms' orbitals, made orthogonal by Löwdin's method, and our own script averages over energy, so counts and shares are approximate.", "A shell's centre is the mean energy of the middle 80% of its filled states, over all its element's atoms, and its marks are the means around their 10% and 90% points. Its count includes its share of the bonds, so a formally empty shell has one too.", "In our tests against measurement (in arXiv:1505.05245 and arXiv:2007.11150), r²SCAN put the d states of Zn and Cd 1.6 to 3.2 eV too high.", "Energies are from the Fermi level, and states are counted down to −12 eV, or −17 for Zn 3d. A shell may have gaps between its marks, so its centre is a mean and needn't be a level. Weight in a distant band can pull a mark far out, and the centre too.", "Densities of states are of both spins, and are converged to about 5%, except beside narrow peaks and in dips. Those at the Fermi level are averaged over about 0.1 eV, so beside a steep edge they take in its tail."], "caution": "Some of these results are doubtful; see the notes after them.", "values": {"filled_shells": {"Pd 4d": {"electrons_per_atom": 9.6, "centre_eV": -3.04, "lower_mark_eV": -4.4, "upper_mark_eV": -2.0}, "Zn 3d": {"electrons_per_atom": 10.0, "centre_eV": -7.89, "lower_mark_eV": -8.6, "upper_mark_eV": -7.3}}, "states_at_the_fermi_level_per_eV_per_atom": 0.18, "mean_states_per_eV_per_atom_in_ranges_from_the_fermi_level": {"−1.5 to 0 eV": 0.3, "−0.3 to 0 eV": 0.23, "0 to 0.3 eV": 0.12, "0 to 1.5 eV": 0.19}, "shares_at_the_fermi_level_percent": {"Pd 4d": 13, "Zn 3d": 1, "the rest": 86}, "states_at_the_fermi_level_per_eV_per_atom_of_its_element": {"Pd 4d": 0.14, "Zn 3d": 0.004}}, "structure": {"cell": {"a": 7.033}, "sites": [["Mg", "4a", 0, 0, 0], ["Pd", "4c", 0.25, 0.25, 0.25], ["Zn", "16e", 0.6244, 0.6244, 0.6244]], "relaxed_in": "r²SCAN", "starting_structure": "a calculated one from the Alexandria database"}, "ground_state": {"method": "r²SCAN", "program": "our DFT code", "energy_above_hull_meV_per_atom": 27, "magnetic_order": "none"}, "notes_on_the_results": {"notes": ["Within 1.5 eV of the Fermi level the density of states, per eV and atom and averaged over about 0.1 eV, is highest (0.36) at −0.90 eV. Within 1.5 eV of the Fermi level it is lowest (0.090) at +0.40 eV.", "The rest of the states lies in shells that aren't named, such as most elements' outer s, or in no orbital, as between the atoms. At the Fermi level it is so large that the named shells are a poor description. Most metals' empty p shells aren't projected on, so their neighbours' counts and shares take in part of that weight."]}, "run_times": {"this_property": ["Our DFT code, r²SCAN single point with density of states (6 atoms, 9×9×9 k-mesh, 16×16×16 k-mesh for the density of states): 17 s on 4 vCPUs (AMD EPYC)."]}}